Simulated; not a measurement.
{"formula": "La2Pd3PtP4", "space_group": "P-4m2", "property": "plasma frequency and Fermi velocity", "method": {"name": "r²SCAN", "program": "The DFT code and BoltzTraP2 26.3.1", "known_error": "In our tests on 28 metals, its plasma frequencies missed the measured ones by 13% in the median and were mostly too high, most of all in the magnets Fe and FeSn, at 1.7 and 2.6 times the measured."}, "notes": ["BoltzTraP2 interpolated the bands from 720 irreducible k-points. The sums over the Fermi surface are at 300 K, without spin–orbit coupling. The plasma frequency is Drude's, unscreened. All electrons are taken to have one mean free path λ, which isn't calculated. Correlations that make electrons heavier are left out."], "structure": {"cell": {"a": 4.353, "c": 9.516}, "sites": [["La", "2g", 0, 0.5, 0.2551], ["Pd", "1a", 0, 0, 0], ["Pd", "2g", 0, 0.5, 0.6137], ["Pt", "1b", 0.5, 0.5, 0], ["P", "1c", 0.5, 0.5, 0.5], ["P", "1d", 0, 0, 0.5], ["P", "2g", 0, 0.5, 0.8697]], "relaxed_in": "r²SCAN", "starting_structure": "a calculated one from the Alexandria database"}, "values": {"plasma_frequency_eV": 3.82, "rms_fermi_velocity_1e5_m_per_s": 5.91, "resistivity_times_mean_free_path_1e-16_ohm_m2": 20.6, "lowest_plasma_frequency_eV": 2.52, "highest_plasma_frequency_eV": 4.32, "resistivity_times_mean_free_path_along_best_axis_1e-16_ohm_m2": 15.8, "resistivity_times_mean_free_path_along_worst_axis_1e-16_ohm_m2": 52.6}, "ground_state": {"method": "r²SCAN", "program": "dft", "energy_above_hull_meV_per_atom": 101, "magnetic_order": "none"}, "notes_on_the_results": {"notes": ["The plasma frequency is 4.32 eV in the ab plane and 2.52 along c, with a root mean square of 3.82. On their own k-mesh, these sums have 0.29 states per eV and atom at the Fermi level.", "The resistivity times λ is 15.8 × 10⁻¹⁶ Ω m² in the ab plane and 52.6 along c, with a harmonic mean of 20.6."]}, "run_times": {"this_property": ["r²SCAN single point with band energies (10 atoms, 256 k-points, bands at 50 k-points): 19 s on 4 vCPUs (AMD EPYC).", "r²SCAN single point with band energies, 6 runs (10 atoms, 256 k-points): from 12 s (bands at 126 k-points) to 35 s (bands at 320 k-points) on 16 vCPUs (AMD EPYC), summing to 2.4 min.", "BoltzTraP2, band interpolation and Boltzmann transport, 4 runs (10 atoms, 6 bands): from 3 s (50 irreducible k-points) to 9 s (720 irreducible k-points) on 4 vCPUs (AMD EPYC), summing to 21 s.", "Together these used 41 vCPU-minutes."]}}